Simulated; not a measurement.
{"formula": "EuTl3", "space_group": "P6_3/mmc", "property": "Mössbauer parameters", "of": {"nucleus": "151Eu"}, "method": {"name": "r²SCAN", "program": "dft", "known_error": "In our tests its isomer shifts missed 26 measured ones by 1.3 mm/s on average, of a range of 14."}, "notes": ["The parameters are for atoms at rest. Velocities are for the γ ray of 21.54 keV. The coupling is eQVzz, for the ground level's tabulated quadrupole moment Q of +903 mb (Stone, IAEA, INDC(NDS)-0833, 2021).", "The isomer shift is against EuF₃, from the density at the nucleus by a straight line that is fitted to the measured shifts of 26 sites. It spreads the shifts of Eu(II) about half as widely again as they are measured. For Eu(III) it has held only in oxides and a fluoride. Beside Cl and Br, r²SCAN left that ion partly divalent, and its shift 4 mm/s too low. We haven't compared this nucleus's calculated couplings with measured ones.", "Spin–orbit coupling is left out, which can move the gradients at and beside Eu and Tl. In our tests it moved some heavy elements' by next to nothing, and Bi's in Bi₂Se₃ by over half.", "The gradients are those of the magnetic state, whose order, uneven filling of the orbitals or slight distortion can give a site a gradient or an asymmetry that the structure's symmetry forbids.", "In a metal, Eu that is really trivalent or of intermediate valence can come out too nearly divalent, with a shift that is several mm/s too low.", "The remaining notes are on the crystal's structure and ground state.", "A real form can lie above another if it is made at high pressure or temperature. DFT can also misrank two forms, as r²SCAN puts rutile above anatase, and hcp Co above bcc.", "r²SCAN puts Eu's filled 4f levels too high, which narrows the gap of a compound of divalent Eu or closes it, and its volume can be 5% too small.", "r²SCAN can choose the wrong magnetic order in a metal."], "caution": "Some of these results are doubtful; see the notes after them.", "values": {"sites": {"Eu": {"isomer_shift_mm_per_s": -10.7, "quadrupole_coupling_mm_per_s": 3.4, "Vzz_1e21_V_per_m2": 2.7, "asymmetry": 0.15, "Vzz_axis": "along c"}}}, "structure": {"cell": {"a": 7.062, "c": 5.314}, "sites": [["Eu", "2c", "1/3", "2/3", 0.25], ["Tl", "6h", 0.838, 0.676, 0.25]], "relaxed_in": "r²SCAN", "starting_structure": "a calculated one from the Materials Project"}, "ground_state": {"method": "r²SCAN", "program": "dft", "energy_above_hull_meV_per_atom": 8, "magnetic_order": "antiferromagnetic"}, "notes_on_the_results": {"notes": ["At Eu, a coarser mesh of k-points changes the quadrupole coupling by 0.18 mm/s.", "No hyperfine field is given, since in our tests at Eu and Gd its contact part was 3 to 8 times the whole measured field.", "The remaining notes are on the crystal's structure and ground state.", "The crystal lies 8 meV per atom above another structure of this formula, one from the Materials Project in space group Pm-3m.", "In its magnetic order, a distortion strains the crystal by up to 0.2% and shifts atoms by up to 0.01 Å, which is averaged out in the structure that is given."]}, "run_times": {"this_property": ["r²SCAN single point with electric field gradients, 2 runs (16 atoms, spin-polarised): 40 s (210 k-points) and 72 s (432 k-points) on 16 vCPUs (AMD EPYC)."]}}